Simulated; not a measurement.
{"formula": "Cu2InAlS4", "space_group": "I-4", "property": "point defect", "of": {"defect": "Mg on In's site"}, "method": {"name": "HSE06 supercell at one k-point, with the atoms held where r²SCAN left them after a search in PBEsol, and corrected for its size", "program": "VASP 6.6.1, with our DFT code for the band gap and the permittivities, and pydefect 0.10.1 for the correction"}, "notes": ["Charges from +1 to −1 were calculated, in a supercell of 48 atoms whose images lie 10.1 Å apart. There, at one mean-value k-point, away from Γ, VASP relaxed eight defect structures with PBEsol, and then, with r²SCAN, the best at each charge that the defect held. A relaxation stops, often at its first step in the second functional, once it is predicted to gain under 4 meV more in the first or 8 meV in the second, and that gain is counted. One that runs out of steps may have up to 50 meV left. The size correction (after Kumagai and Oba) uses a static permittivity of 9.2 to 9.7 by axis.", "Only the nearest neighbours are listed, so longer bonds may be left out.", "The remaining notes are on the crystal's structure and ground state.", "r²SCAN puts Cu's and Ag's filled d levels too high, so such a compound's gap is typically 0.6 to 1.1 eV too narrow, and can close."], "caution": "Some of these results are doubtful; see the notes after them.", "values": {"host_band_gap_eV": 2.06, "stable_charges": [0, -1], "transition_levels": [{"charges": "0/-1", "above_valence_band_eV": null, "below_conduction_band_eV": null}]}, "structure": {"cell": {"a": 5.406, "c": 10.805}, "sites": [["Cu", "2a", 0, 0, 0], ["Cu", "2c", 0, 0.5, 0.25], ["In", "2b", 0, 0, 0.5], ["Al", "2d", 0, 0.5, 0.75], ["S", "8g", 0.2319, 0.2399, 0.8674]], "relaxed_in": "r²SCAN", "starting_structure": "a calculated one from the Materials Project"}, "ground_state": {"method": "r²SCAN", "program": "our DFT code", "energy_above_hull_meV_per_atom": 5, "magnetic_order": "none"}, "notes_on_the_results": {"notes": ["VASP then ran HSE06 on two of the defect's structures and on the perfect cell, with the atoms held. Those are the states that were stable in r²SCAN or might become so, and the hybrid hasn't tested any other charge. The valence-band top is the perfect cell's highest level, moved by r²SCAN's step from its k-point to the true top, and the gap of 2.1 eV is HSE06's by our DFT code.", "A carrier is widely spread in the hybrid. In so small a cell its exchange with itself and the size correction then make its level too deep, so that isn't settled. In our tests such acceptors came out 0.15 to 0.35 eV deeper than measured.", "As the Fermi level rises through the gap, the defect's charge goes from 0 to −1. (0/−1) isn't settled, and came out 0.27 eV above the valence-band top and 1.80 eV below the conduction-band bottom. No positive state was found to be stable in the gap.", "Counting from the valence-band top, the study from r²SCAN's energies, in the same gap, has (0/−1) shallow, about 0.14 eV from the valence-band top by a hydrogen-like model.", "At a charge of −1, it has 4 S at 2.41 Å, where In had 4 S at 2.48 Å. At a charge of 0, with one unpaired electron, it has 4 S at 2.42 Å, where In had 4 S at 2.48 Å.", "At a charge of 0 a carrier has a wide orbital, which in so small a cell gains up to 0.14 eV too much by exchange with itself, so it may be bound that much less."], "on_the_method": {"known_error": "Only two deep acceptors' levels were checked, which were 0.06 and 0.13 eV deeper than measured."}}, "run_times": {"this_property": ["Our DFT code, r²SCAN single point (8 atoms, 75 k-points): 6 s on 4 vCPUs (Intel Xeon 6975P-C).", "Our DFT code, HSE06 single point (8 atoms, 5×5×5 k-mesh): 42 s on 16 vCPUs (AMD EPYC).", "Our DFT code, r²SCAN single point with band energies (8 atoms, 128 k-points, bands at 4 k-points): 8 s on 4 vCPUs (AMD EPYC).", "Our DFT code, r²SCAN DFPT Γ-point phonons, permittivity and Born charges with their ground state (8 atoms, 128 k-points, further k-points of its own for the field's response): 32 s on 16 vCPUs (AMD EPYC 9R45).", "pydefect, finite-size charge corrections, 8 runs: 2 to 3 s each on 4 vCPUs, summing to 20 s.", "Its runs, timed or not, include those on the perfect crystal, and the semilocal search for the defect's structures."]}}